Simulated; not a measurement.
{"film": "amorphous In–Ga oxide (In:Ga = 1:5)", "defect": "one N in place of an O", "series": "N atoms in place of O in amorphous In–Ga oxide (In:Ga = 1:5), from site to site", "method": "Plane-wave PAW DFT in our DFT code, at the one k-point (¼, ¼, ¼) and at the film's own fixed lattice. r²SCAN found the structures, with the middle of a smooth cutoff at 330 eV in the searches and then at 540 eV. HSE06, DD-PBE0 and HISS are single points at those structures, at 510 eV. DD-PBE0 has 1/ε∞ = 0.298 of exact exchange, by the film's calculated ε∞, and HISS is a double range-separated hybrid. An even number of electrons was relaxed without spin, and then tested for a lower magnetic state in r²SCAN, but not in the hybrids. \"HSE06, relaxed\" is no single point, but has each structure converged again in HSE06. At each charge DFT relaxed starting structures about the site. Where a first round of those gave a form of the wanted sort, with an even number of electrons, a learned potential proposed more. The lowest form of that sort was taken, which needn't be the lowest in the cell. Where hops were searched, it then settled, step by step, into any lower minimum that it reaches with its charge kept, either over less than 0.2 eV or, if that minimum is no hop away, by a way no higher than its lowest hop. The film wasn't annealed about it. At −1 it's the ion N³⁻ at the chosen O's site, or within 2.5 Å of it. At 0 that N has one hole, and at +1 it's bonded to a neighbouring O, wherever the two then lie. A lone N with two holes, or one that is bonded to several O, wasn't searched. A single hole counts as trapped if two atoms have at least 0.45 of its spin in r²SCAN, by Hirshfeld's moments. r²SCAN tends to spread a hole, and to distort the film too little about it. It may find none where a hybrid would, and the hybrids' single points may bind one too weakly. That, or a missed form, would make the correlation energy U too low. A formation energy has the Fermi level at the same method's conduction edge, counts N from ½N₂ and O from ½O₂ at rest, and has Kumagai and Oba's correction for a charge's images. A level (q/q′) is the Fermi level at which those charges' lowest forms tie. Unless they say otherwise, levels are counted from the same method's conduction edge in the perfect cell, with its atoms at rest, so a positive one is in the band. The valence edge is that cell's highest filled level, and a level under it means that the holes would rather be in the band. Two charges' forms may lie at different places, and what is calculated from both then includes the energy of that move. The edges are from a 2×2×2 mesh through Γ. Electrons that spread over more than a quarter of the atoms are the band's, and give no value. Atoms' charges and spins, lengths and harmonic wavenumbers are r²SCAN's, the last with all but the defect's own atoms held. A free energy adds the ideal gases, those atoms' modes and an O₂'s spin states, less the chosen O's three modes for each O of the film that those atoms include or replace, and no other change in the film's vibrations or edges. To see whether the glass itself had relaxed, each of r²SCAN's forms was undone and relaxed, which can miss a gain. A form one hop away wasn't, and may include one. It's the end of a hop that was recorded, and others may end lower. In, Ga and Zn count as bonded to O, F or N within 2.65, 2.35 and 2.5 Å, and to Cl within 0.35 more. Two anions are bonded within 2.1 Å, or 2.3 with Cl. A metal's count of O leaves out an added O₂. Its bond to O is broken or made if it passes that length by 0.15 Å on both sides. Coordinates are in Å from the middle of the defect's anions, or from the O that has most of a lone hole, as are a form's distances to the chosen site and to other forms. The film's change leaves out any atom that is added or taken out, with its bonds.", "film's_making": "The film is modelled by 8 cubic, periodic and stoichiometric cells of 180 atoms, with no surface and no hydrogen of their own. A learned potential cooled each from a melt, at 10 K/ps from 1,900 to 700 K, at no pressure. r²SCAN relaxed the cells to zero pressure, though a cube keeps a shear stress of about 1 GPa, and aged them: it put a vacancy (neutral, and +2) or a proton at each O, or a hydride beside each metal atom, relaxed, undid that and relaxed again, and kept any form that was over 0.04 eV lower with no O–O or metal–metal bond. A wider search can still find lower ones. A sputtered or ALD film isn't made so, and its structure may differ.", "known_errors": "At 30 sites of ten such defects in three compositions, r²SCAN's search was repeated with up to twice the starts and other random shakes. Of their 55 forms, 51 kept their energy within 0.05 eV. The other four differed by 0.3 to 0.5 eV (20 to 35% of r²SCAN's mean gap), two each way, so a search can miss a lower form. In cells four times as large, relaxed again in r²SCAN at the lower cutoff and with no new search, 55 formation energies moved by 0.13 eV, and 39 levels by 0.12 (root mean squares; both about 9% of that gap). Those of charged added O, of two holes and of two trapped electrons moved by up to 0.5. At the same structures, 16 r²SCAN levels differed in VASP by 0.04 eV, and 47 formation energies by 0.08 (root mean squares; 3 and 6% of that gap). From each method's conduction edge, 27 two-electron levels of added O, and of N, F or Cl in an O's place, lay on average 0.60 eV higher in r²SCAN than in the RPA with G₀W₀'s edge, and 0.42 higher in HSE06 (20 and 14% of G₀W₀'s gap). DD-PBE0's and HISS's differed from the RPA's by 2 and 4% of it (root mean squares).", "lab_check": "No energy or level of this defect in an amorphous film was compared with a measurement, so those and their trends with composition are unchecked. In crystals, the enthalpies of making Zn₃N₂, GaN and InN from their metals' oxides and N₂, with O₂ given off, were compared with measured ones, at 298 K and with r²SCAN's harmonic modes. HSE06's were 8% too low (0.39 eV for each N; a root mean square), which misses our bar of 0.2 eV, DD-PBE0's 8%, r²SCAN's 6% and HISS's 3%. HSE06's changes between metals were off by 22% of the measured changes, within our bar of 50%. In crystalline ZnO, the (0/−1) level's depth under the conduction edge was compared with a measured optical threshold. HSE06's was 45% too shallow (0.95 eV), which misses our bar of 0.3 eV, r²SCAN's 72%, DD-PBE0's 30% and HISS's 27%, though a threshold can overstate a level's depth. There HSE06 puts most of the neutral form's hole on N, as is observed. The level's change between oxides is unchecked. HSE06's gap of amorphous InGaZnO₄ is 21% under measured ones, and DD-PBE0's and HISS's are 8 to 9% over.", "cell": {"atoms": "In12 Ga60 O108", "side_Å": 12.98, "film's_density_g/cm³": 5.5}, "site": "cell 8, site 93 (InGa2), an O that was chosen at random, apart from its cell's others", "that_O_in_the_perfect_film": {"its_metals_(and_how_many_O_each_has)": "Ga at 1.82 Å (4 O), Ga at 1.85 Å (4 O), In at 2.13 Å (5 O)", "Bader_charge_e": -1.31, "electron's_potential_energy_over_the_mean_at_O_eV": -0.03, "atoms_within_3.5_Å_of_it_xyz": "O 0.00 0.00 0.00; Ga 1.16 -0.85 -1.12; Ga -1.20 1.25 0.62; In -0.95 -1.77 0.69; O -2.29 -0.18 1.27; O 0.70 -2.55 -0.42; O 1.64 1.01 2.43; O 1.85 1.68 -1.84; O 0.81 -0.91 -2.89; O 0.25 -1.97 2.46; O 0.55 3.12 0.21; O -1.99 2.45 -0.54; O 2.99 -0.78 -0.91; O -0.89 2.22 2.19; Ga 0.66 -0.29 3.19; O -2.61 -1.10 -1.66"}, "cell's_gap_eV": {"r²SCAN": 1.92, "HSE06": 3.04, "DD-PBE0": 4.22, "HISS": 4.04, "HSE06, relaxed": 3.08}, "calculated_static_permittivity_in_the_correction": 11.8, "charges": [{"charge": "+1", "starting_structures": "33", "it_is": "N bonded to an O", "bonds": ["O–N at 1.497 Å"], "its_anions": [{"atom": "O", "its_metals_(and_how_many_O_each_has)": "In at 2.10 Å (6 O)", "Bader_charge_e": -0.84}, {"atom": "N", "its_metals_(and_how_many_O_each_has)": "Ga at 1.85 Å (3 O), Ga at 1.95 Å (3 O)", "Bader_charge_e": -0.92}], "from_the_chosen_site_Å": 1.11, "film's_change": {"furthest_move": "O by 1.39 Å", "move_over_0.5_Å": "5 O, 1 In and 2 Ga", "bonds_broken": "5 Ga–O", "bonds_made": "2 In–O and 2 Ga–O"}, "atoms_within_3.5_Å_xyz": "O -0.65 -0.37 0.01; N 0.65 0.37 -0.01; Ga 0.17 2.16 -0.03; Ga 1.67 -0.45 -1.46; In 0.01 -2.29 0.55; Ga 1.31 0.31 2.32; O 1.50 -2.22 -0.91; O 1.21 -1.52 2.08; O -0.45 0.69 2.94; O -0.12 2.96 1.63; O -1.01 3.06 -1.14; O -2.13 -0.70 -2.60; O 2.37 1.72 1.84; O -3.18 1.28 -0.59", "its_own_atoms'_wavenumbers_cm⁻¹": [831, 740, 473, 404, 254, 192], "highest_filled_Kohn–Sham_level,_where_it's_over_the_valence_edge_and_lies_at_the_defect,_from_the_conduction_edge_eV": {"r²SCAN": -1.12, "HSE06": -2.14, "DD-PBE0": -3.3, "HISS": -3.06, "HSE06, relaxed": -2.03}, "formation_energy_eV": {"r²SCAN": 6.06, "HSE06": 6.23, "DD-PBE0": 6.81, "HISS": 6.96, "HSE06, relaxed": 6.26}, "of_which_the_images'_correction_in_r²SCAN_eV": 0.11, "to_add_for_a_free_energy_eV": {"against": "1 bar of N₂ and 0.2 bar of O₂"}}, {"charge": "0", "starting_structures": "7, of which 1 shared their charge with a band, or had no bond to hold it", "its_anions": [{"atom": "N", "its_metals_(and_how_many_O_each_has)": "Ga at 1.87 Å (3 O), Ga at 1.89 Å (3 O), In at 2.16 Å (4 O)", "Bader_charge_e": -1.14, "spin": 0.78}], "atoms_with_at_least_0.1_of_the_hole's_spin": [{"atom": "N", "its_metals_(and_how_many_O_each_has)": "Ga at 1.87 Å (3 O), Ga at 1.89 Å (3 O), In at 2.16 Å (4 O)", "Bader_charge_e": -1.14, "spin": 0.78, "is_the_defect's_own_atom": true}], "from_the_chosen_site_Å": 0.04, "film's_change": {"furthest_move": "O by 0.17 Å"}, "atoms_within_3.5_Å_xyz": "N 0.00 0.00 0.00; Ga 1.20 -0.93 -1.10; Ga -1.25 1.24 0.69; In -0.93 -1.81 0.74; O -2.33 -0.20 1.33; O 0.74 -2.62 -0.40; O 1.59 0.91 2.32; O 1.89 1.69 -1.84; O 0.83 -0.96 -2.87; O 0.56 3.13 0.24; O -2.00 2.45 -0.49; O 0.26 -2.02 2.51; O -2.57 -1.10 -1.62; O 3.02 -0.81 -0.91; O -0.91 2.22 2.24; Ga 0.66 -0.33 3.22", "formation_energy_eV": {"r²SCAN": 4.63, "HSE06": 4.68, "DD-PBE0": 4.68, "HISS": 4.72, "HSE06, relaxed": 4.68}}, {"charge": "−1", "starting_structures": "25", "it_is": "a nitride ion", "its_anions": [{"atom": "N", "its_metals_(and_how_many_O_each_has)": "Ga at 1.78 Å (3 O), Ga at 1.86 Å (3 O), In at 2.07 Å (4 O)", "Bader_charge_e": -1.59}], "from_the_chosen_site_Å": 0.31, "film's_change": {"furthest_move": "O by 1.19 Å", "move_over_0.5_Å": "2 O and 1 Ga", "bonds_broken": "2 Ga–O", "bonds_made": "1 In–O and 1 Ga–O"}, "atoms_within_3.5_Å_xyz": "N 0.00 0.00 0.00; Ga -0.65 1.65 0.19; Ga 0.98 -0.80 -1.36; In -1.18 -1.68 0.27; O 0.52 -2.56 -0.84; Ga 0.55 -0.22 2.68; O 0.07 -1.97 2.17; O 1.63 1.18 2.24; O 2.83 -0.77 -1.21; O -0.88 2.42 1.88; O 1.69 1.79 -2.14; O 0.52 3.23 -0.08; O -1.87 2.59 -0.85; O 0.69 -0.77 -3.18; O -2.96 -1.11 1.21; O -2.62 -1.10 -1.88", "its_own_atoms'_wavenumbers_cm⁻¹": [889, 589, 286], "highest_filled_Kohn–Sham_level,_where_it's_over_the_valence_edge_and_lies_at_the_defect,_from_the_conduction_edge_eV": {"r²SCAN": -1.39, "HSE06": -2.31, "DD-PBE0": -3.44, "HISS": -3.14, "HSE06, relaxed": -2.21}, "formation_energy_eV": {"r²SCAN": 3.87, "HSE06": 3.6, "DD-PBE0": 3.13, "HISS": 3.33, "HSE06, relaxed": 3.58}, "of_which_the_images'_correction_in_r²SCAN_eV": 0.1, "to_add_for_a_free_energy_eV": {"against": "1 bar of N₂ and 0.2 bar of O₂", "100 °C": -0.05}}], "between_the_charges'_forms_in_r²SCAN_Å": {"+1 and 0": 1.1, "+1 and −1": 1.0, "0 and −1": 0.3}, "levels_from_the_conduction_edge_eV": {"(+1/−1)": {"r²SCAN": -1.09, "HSE06": -1.31, "DD-PBE0": -1.84, "HISS": -1.81, "HSE06, relaxed": -1.34}, "(+1/0)": {"r²SCAN": -1.43, "HSE06": -1.55, "DD-PBE0": -2.14, "HISS": -2.23, "HSE06, relaxed": -1.58}, "(0/−1)": {"r²SCAN": -0.76, "HSE06": -1.08, "DD-PBE0": -1.55, "HISS": -1.4, "HSE06, relaxed": -1.1}}, "those_levels_over_the_valence_edge_eV": {"(+1/−1)": {"r²SCAN": 0.82, "HSE06": 1.72, "DD-PBE0": 2.38, "HISS": 2.23, "HSE06, relaxed": 1.74}, "(+1/0)": {"r²SCAN": 0.49, "HSE06": 1.48, "DD-PBE0": 2.09, "HISS": 1.81, "HSE06, relaxed": 1.5}, "(0/−1)": {"r²SCAN": 1.16, "HSE06": 1.96, "DD-PBE0": 2.68, "HISS": 2.65, "HSE06, relaxed": 1.98}}, "correlation_energy_U,_the_second_electron's_level_less_the_first's_eV": {"r²SCAN": 0.67, "HSE06": 0.48, "DD-PBE0": 0.59, "HISS": 0.83, "HSE06, relaxed": 0.48}, "stablest_of_these_charges_at_the_conduction_edge,_before_any_hop": {"r²SCAN": "−1", "HSE06": "−1", "DD-PBE0": "−1", "HISS": "−1", "HSE06, relaxed": "−1"}, "those_methods_agree_on_it": true, "formation_energy_of_this_site's_bare_vacancy,_before_any_settling_elsewhere,_by_charge_eV": {"+2": {"r²SCAN": 5.66, "HSE06": 5.95, "DD-PBE0": 7.05, "HISS": 7.22, "HSE06, relaxed": 6.01}, "0": {"r²SCAN": 4.17, "HSE06": 4.07, "DD-PBE0": 4.21, "HISS": 4.62, "HSE06, relaxed": 4.07}}, "energy_of_filling_it_from_½N₂,_with_electrons_at_the_conduction_edge_eV": {"from charge 0 to −1": {"r²SCAN": -0.3, "HSE06": -0.47, "DD-PBE0": -1.08, "HISS": -1.29, "HSE06, relaxed": -0.49}, "from charge +2 to −1": {"r²SCAN": -1.79, "HSE06": -2.34, "DD-PBE0": -3.92, "HISS": -3.89, "HSE06, relaxed": -2.43}}, "note_on_the_runs": "A run of rough relaxations has up to four, with the time of all and the steps of the longest.", "run_times": ["rough r²SCAN relaxations of a search, in our DFT code, 32 runs (180 atoms): 129 to 1,980 s each on 4 vCPUs (AMD EPYC, Intel Xeon).", "relaxations with a learned potential, and not DFT, 2 runs (180 atoms): 7 to 8 s each on one shared H100.", "r²SCAN relaxation and single point, in our DFT code, 4 runs (180 atoms): 186 to 702 s each on 8 vCPUs (AMD EPYC, Intel Xeon).", "single points in HSE06, DD-PBE0, HISS, with the search for lower states, in our DFT code, 4 runs (180 atoms): 40 to 101 s each on one H100.", "HSE06 relaxation and single point, in our DFT code, 4 runs (180 atoms): 23 to 46 s each on one H100.", "r²SCAN force constants by finite differences, in our DFT code, 3 runs (180 atoms): 248 to 686 s each on 8 vCPUs (AMD EPYC, Intel Xeon).", "the molecule N₂ in each method, with its modes, in our DFT code (2 atoms): 297 s on 8 vCPUs (AMD EPYC).", "the molecule O₂ in each method, in our DFT code (2 atoms): 52 s on one H200.", "rough r²SCAN relaxations of a search, in our DFT code (180 atoms): 34 s on 8 vCPUs (AMD EPYC).", "single points in r²SCAN, HSE06, DD-PBE0, HISS, with the search for lower states, in our DFT code (180 atoms): 133 s on one H100.", "single points in HSE06, with the search for lower states, in our DFT code (180 atoms): 40 s on one H100."]}